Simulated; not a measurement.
{"formula": "Hg2O2HBr", "space_group": "Cmmm", "property": "band gap", "method": {"name": "HSE06, without phonons or spin–orbit coupling, but for the values that name the coupling", "program": "dft", "known_error": "In our tests on 150 semiconductors to which it gave 1 to 4 eV, HSE06 missed the measured gap by 0.3 eV on average, and was up to about 1 eV too narrow in ionic ones."}, "notes": ["The change that spin–orbit coupling makes to the gap is from HSE06 made self-consistent with it.", "In our tests on 16 gaps under 4 eV, HSE06 with the coupling was 0.2 eV narrower than measured on average, and it can be 1 eV narrower in an ionic crystal.", "Coordinates of k are in the reciprocal axes of the conventional cell."], "structure": {"cell": {"a": 6.961, "b": 8.699, "c": 3.84}, "sites": [["Hg", "4e", 0.25, 0.25, 0], ["O", "4i", 0, 0.1361, 0], ["H", "2a", 0, 0, 0], ["Br", "2c", 0.5, 0, 0.5]], "relaxed_in": "r²SCAN", "starting_structure": "a calculated one from the Alexandria database"}, "values": {"band_gap_eV": 2.2, "gap_type": "indirect", "valence_top_at": "zone-boundary point k = (0, 1, 0)", "conduction_bottom_at": "Γ", "least_direct_gap_eV": 2.44, "least_direct_gap_at": "Γ", "band_gap_with_spin_orbit_eV": 2.05, "least_direct_gap_with_spin_orbit_eV": 2.42}, "ground_state": {"method": "r²SCAN", "program": "dft", "energy_above_hull_meV_per_atom": 45, "band_gap_eV": 1.36, "band_gap_with_spin_orbit_eV": 1.23, "magnetic_order": "none"}, "notes_on_the_results": {"notes": ["The remaining notes are on the crystal's structure and ground state.", "The crystal's relaxation began in space group Cmc2_1 with 12 atoms in the primitive cell, and ended within 0.03 Å of the higher symmetry of space group Cmmm."]}, "run_times": {"this_property": ["HSE06 single point with band energies, 2 runs (6 atoms): 6 s (45 k-points, bands at 1 k-point) and 17 s (147 k-points, bands at 3 k-points) on 16 vCPUs (Intel Xeon).", "HSE06+SOC single point with band energies (6 atoms, 45 k-points, bands at 1 k-point): 33 s on 16 vCPUs (Intel Xeon).", "Together these used 15 vCPU-minutes."]}}